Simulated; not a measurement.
{"title": "On SnF₄(001), one Sn atom takes 1 NH₂ in exchange for the surface's halide", "sort": "ligand exchange", "process": "A model of a step in thermal atomic layer etching. Materials and reagents are varied systematically, so this pair needn't be a known or workable etch.", "surface": "SnF₄(001). The reacting atom is one of the top Sn atoms, chosen for its low coordination. It starts with 6 F as neighbours, of which 2 F are terminal.", "notation": "Each energy is that of its equation's right side less the left, so it's negative where energy is released. What isn't in square brackets is a gas.", "series": [{"series": "On fluorides and fluorinated surfaces, a metal atom takes 1 NH₂ in exchange for the surface's halide", "what_changes": "the surface", "here": "SnF₄(001)"}, {"series": "On SnF₄(001), one Sn atom takes 1 of an anionic ligand in exchange for the surface's halide", "what_changes": "the ligand", "here": "NH₂"}, {"series": "On SnF₄(001), one Sn atom takes one NH₂ after another", "what_changes": "their number", "here": 1}], "method": {"slab": "The slab was cut from the crystal, at r²SCAN+rVV10's lattice, as a stoichiometric and nonpolar one whose ending the learned potential PET-MAD chose. Both its sides were relaxed in r²SCAN+rVV10 before its lowest atoms were held. For this record DFT relaxed all but the 40 held atoms of the slab's 150 (Sn₃₀F₁₂₀), in a periodic cell of 12.84 by 12.84 Å at 90° (1.65 nm²) that is 30 Å high.", "dft": "Plane-wave PAW DFT in our DFT code, with a cutoff of 570 eV (around which the plane waves fade out), the Γ point alone, Gaussian smearing of 0.02 eV and a dipole correction. Each gas is one molecule in a box, at the same cutoff. Structures were converged on r²SCAN+rVV10's own forces, to 0.03 eV/Å unless a doubt says otherwise, by our optimiser, in which a learned potential only chooses the next point. Each energy is then a single point with a search for lower electronic states, magnetic ones included. The values in HSE06-D3(BJ), rev-vdW-DF2, RPBE and ωB97M-V are such single points on r²SCAN+rVV10's structures, and not those methods' own minima or saddles. RPBE has no dispersion term, so can put a state that dispersion binds, as it does a large adsorbed molecule, far too high.", "search": "Each changed surface was searched with the potential PET-MAD-S 1.6, learned from r²SCAN without spin, with D3(BJ) added, in 144 to 480 relaxations from random starts, short hot dynamics, ligands placed anew and hops of anions. Only forms in which every ligand is whole and bonded to the reacting atom, and no other metal atom has moved by over 1.6 Å, were counted. Those counts include a deeper search, from new starts and with more moves of anions, for the surface without its Sn atom and 4 F. The vacancy was also searched without the limit on moves, which gained 0.1 eV at most. Molecules' shapes and spins were searched with the learned potential OrbMol-v2. DFT relaxed the lowest one or few of each, and its own lowest is given. A lower form may exist.", "crystal": "The bulk crystal is SnF₄ in the space group I4/mmm, relaxed in r²SCAN+rVV10, with a 6×6×7 mesh of k-points."}, "known_errors": ["This sort missed our check against the temperatures at which chlorosilanes and TiCl₄ begin to etch fluoride powders, which tests only an order. Over 17 cases, the energy of an atom's whole removal from one flat face in r²SCAN+rVV10 put 28 of 38 like pairs (74%) in the measured order, where the mark was 75% and chance gives 50%. Those cases rest on seven slabs, and no other ligand or sort of surface was tested.", "A search with twice the effort and another seed led DFT to a form of one of the changed surfaces over 0.1 eV lower in 11 of 46 repeated cases (by up to 1.33 eV). Those repeats were made without any deeper search. On halides, slabs with 1.5 to 2.1 times the atoms changed 12 cases' energies by 0.076 eV on average (2.1% of their mean size), and by at most 0.22. VASP, on the same structures and where it found the same total moments, changed 26 cases' energies by 0.035 eV on average (1.3% of their mean size), and by at most 0.18. A finer k-mesh changed 24 cases' energies by 0.007 eV on average (0.2% of their mean size), and by at most 0.08.", "With two or more ligands on the atom, one search alone can miss a far lower form. ", "Molecules and crystals passed our check of the changes between like cases, against measured or tabulated enthalpies, which include the vibrations that these energies lack. r²SCAN+rVV10's mean errors, with their shares of the enthalpies' mean size, were 0.17 eV (5%) for 19 sublimations of halides, 0.10 eV (9%) for 13 gaseous dimers and adducts, 0.31 eV (33%) for 9 gas reactions that each exchange two to four F for Cl (half of it from InF₃ alone) and 0.33 eV (35%) for 4 reactions that form gaseous acetylacetonates. In the first two groups its values mostly lie above the enthalpies. On r²SCAN+rVV10's structures the four shares were 4, 8, 50 and 52% in HSE06-D3(BJ); 11, 10, 39 and 46% in rev-vdW-DF2; 43, 42, 41 and 53% in RPBE; 4, 5, 35 and 24% in ωB97M-V.", "Energies are electronic ones, extrapolated to no smearing, with no zero-point, thermal or entropy terms and no spin–orbit coupling. They hold for this slab and coverage, and the slab's size wasn't varied for this case.", "These are differences between minima. No barrier was calculated, nor any decomposition of the ligands, and each gas is the one written molecule, though some would condense or form larger ones."], "values": [{"quantity": "energy to take up the last ligand from its acid", "definition": "[the starting surface] + NH₃ → [the surface with 1 NH₂ on its Sn atom and 1 F fewer] + HF", "eV": {"r²SCAN+rVV10": 0.08, "HSE06-D3(BJ)": -0.04, "rev-vdW-DF2": -0.03, "RPBE": 0.17, "ωB97M-V": 0.02}, "agreement": "The 4 methods with dispersion disagree on the sign, and span 0.12 eV. RPBE, without dispersion, has the same sign as r²SCAN+rVV10."}, {"quantity": "energy for the atom to leave with its ligands", "definition": "[the surface with 1 NH₂ on its Sn atom and 1 F fewer] → [the surface without its Sn atom and 4 F] + SnF₃(NH₂)", "eV": {"r²SCAN+rVV10": 4.81, "HSE06-D3(BJ)": 4.32, "rev-vdW-DF2": 3.58, "RPBE": 1.63, "ωB97M-V": 4.54}, "agreement": "The 4 methods with dispersion agree on the sign, and span 1.23 eV, or 26% of r²SCAN+rVV10's value. RPBE, without dispersion, has the same sign as r²SCAN+rVV10."}, {"quantity": "energy for the atom to leave as its plain halide", "definition": "[the starting surface] → [the surface without its Sn atom and 4 F] + SnF₄", "eV": {"r²SCAN+rVV10": 4.56, "HSE06-D3(BJ)": 4.04, "rev-vdW-DF2": 3.28, "RPBE": 1.47, "ωB97M-V": 4.3}, "agreement": "The 4 methods with dispersion agree on the sign, and span 1.28 eV, or 28% of r²SCAN+rVV10's value. RPBE, without dispersion, has the same sign as r²SCAN+rVV10."}, {"quantity": "energy of the whole removal from this site", "definition": "[the starting surface] + NH₃ → [the surface without its Sn atom and 4 F] + SnF₃(NH₂) + HF", "eV": {"r²SCAN+rVV10": 4.89, "HSE06-D3(BJ)": 4.27, "rev-vdW-DF2": 3.55, "RPBE": 1.79, "ωB97M-V": 4.56}, "agreement": "The 4 methods with dispersion agree on the sign, and span 1.34 eV, or 27% of r²SCAN+rVV10's value. RPBE, without dispersion, has the same sign as r²SCAN+rVV10."}, {"quantity": "energy of the whole removal from the bulk crystal", "definition": "[one Sn atom's share of the bulk crystal] + NH₃ → SnF₃(NH₂) + HF", "eV": {"r²SCAN+rVV10": 2.46, "HSE06-D3(BJ)": 1.97, "rev-vdW-DF2": 1.74, "RPBE": 0.62, "ωB97M-V": 2.22}, "agreement": "The 4 methods with dispersion agree on the sign, and span 0.72 eV, or 29% of r²SCAN+rVV10's value. RPBE, without dispersion, has the same sign as r²SCAN+rVV10."}], "states": {"about": "All of these are r²SCAN+rVV10's, unless a key names another method. An atom's number is its place in the cell, and a bonded neighbour is any atom within about 1.3 times the sum of the covalent radii. A slab's gap and edges are those of the whole thin slab at its k-points, surface states and underside included, so they aren't the material's own. Where a molecule has no bound empty level, its LUMO is a state of its box. The dipole is the whole cell's, and is positive where its positive end is on top. Numbers differ from state to state. Positions are those of the reacting atom, its ligands and their bonded neighbours, or of the atoms around a vacancy, with the vacuum along +z.", "each": [{"state": "the starting surface", "formula": "Sn₃₀F₁₂₀", "bonded_neighbours_Å": {"Sn13": "F79 1.87, F80 1.89, F78 2.03, F83 2.03, F117 2.03, F92 2.03"}, "bonds_that_tie_it_to_the_surface_Å": {"Sn13": [2.03, 2.03, 2.03, 2.03]}, "bader_charges_e": {"Sn13": 2.87}, "gap_eV": {"r²SCAN+rVV10": 4.47, "HSE06-D3(BJ)": 5.94}, "band_edges_from_the_vacuum_eV": {"r²SCAN+rVV10": {"highest_filled": -11.32, "lowest_empty": -6.85}, "HSE06-D3(BJ)": {"highest_filled": -12.55, "lowest_empty": -6.61}}, "dipole_e_Å": 0.0, "positions_Å": "Sn13 6.42 0.00 15.54; F78 7.06 1.93 15.56; F79 6.42 0.00 17.41; F80 6.42 0.00 13.65; F83 8.35 -0.64 15.56; F92 5.78 -1.93 15.56; F117 4.49 0.64 15.56"}, {"state": "the surface with 1 NH₂ on its Sn atom and 1 F fewer", "formula": "Sn₃₀NH₂F₁₁₉", "other_starts_relaxed_by_dft_lie_higher_by_eV": [0.0, 0.0, 0.16], "bonded_neighbours_Å": {"Sn13": "F80 1.90, F79 1.90, F78 2.05, F83 2.05, F92 2.05, N150 2.14"}, "bonds_that_tie_it_to_the_surface_Å": {"Sn13": [2.05, 2.05, 2.05]}, "ligands'_bonds_to_metal_atoms_Å": ["NH₂: N150–Sn13 2.14, N150–Sn22 2.14"], "rise_from_its_starting_place_Å": 0.05, "bader_charges_e": {"Sn13": 2.76, "N150": -1.27, "sum over the ligands": -0.41}, "gap_eV": {"r²SCAN+rVV10": 3.92, "HSE06-D3(BJ)": 5.14}, "band_edges_from_the_vacuum_eV": {"r²SCAN+rVV10": {"highest_filled": -10.54, "lowest_empty": -6.63}, "HSE06-D3(BJ)": {"highest_filled": -11.53, "lowest_empty": -6.39}}, "dipole_e_Å": 0.2, "positions_Å": "Sn13 6.41 0.00 15.59; Sn22 2.57 1.27 15.59; F78 7.04 1.95 15.60; F79 6.85 -0.12 17.44; F80 6.31 0.04 13.70; F83 8.34 -0.63 15.35; F92 5.79 -1.95 15.60; N150 4.47 0.58 16.29; H151 4.21 -0.23 16.86; H152 4.70 1.27 17.01"}, {"state": "NH₃", "formula": "NH₃", "bonded_neighbours_Å": {"H1": "N2 1.01"}, "bader_charges_e": {"H1": 0.35, "N2": -1.05}}, {"state": "HF", "formula": "HF", "bonded_neighbours_Å": {"H1": "F2 0.92"}, "bader_charges_e": {"H1": 0.72, "F2": -0.72}}, {"state": "the surface without its Sn atom and 4 F", "formula": "Sn₂₉F₁₁₆", "other_starts_relaxed_by_dft_lie_higher_by_eV": [0.0, 0.07, 0.16], "bonded_neighbours_Å": {"F82": "Sn4 1.90", "F78": "Sn21 1.90", "F77": "Sn10 1.86", "F79": "Sn20 1.90", "Sn21": "F113 1.88, F78 1.90, F114 1.92, F123 2.08, F112 2.10, F143 2.13", "Sn15": "F92 1.86, F93 1.88, F102 2.00, F124 2.01, F91 2.04", "Sn10": "F77 1.86, F70 1.88, F67 2.00, F68 2.01, F69 2.04", "Sn20": "F105 1.89, F79 1.90, F111 2.02, F75 2.03, F99 2.04, F110 2.04"}, "gap_eV": {"r²SCAN+rVV10": 3.42, "HSE06-D3(BJ)": 4.88}, "dipole_e_Å": 0.05, "positions_Å": "Sn10 7.72 16.62 15.20; Sn15 5.11 9.08 15.18; Sn20 5.14 15.41 11.73; Sn21 2.71 14.12 15.61; F77 7.22 15.30 16.40; F78 4.50 13.52 15.63; F79 5.30 15.49 13.62; F82 8.34 12.18 15.63"}, {"state": "SnF₃(NH₂)", "formula": "SnNH₂F₃", "bonded_neighbours_Å": {"Sn1": "F2 1.89, F4 1.89, F3 1.90, N5 2.00"}, "bader_charges_e": {"Sn1": 2.54, "F2": -0.7, "F3": -0.71, "F4": -0.7, "N5": -1.22}, "homo_lumo_gap_eV": {"r²SCAN+rVV10": 4.76, "HSE06-D3(BJ)": 5.84}, "positions_Å": "Sn1 8.31 7.87 8.40; F2 6.47 7.89 8.85; F3 9.12 6.81 9.77; F4 9.00 9.61 8.67; N5 8.55 7.32 6.50; H6 9.52 7.33 6.23; H7 8.19 6.39 6.33"}, {"state": "SnF₄", "formula": "SnF₄", "bonded_neighbours_Å": {"Sn1": "F5 1.88, F4 1.88, F2 1.88, F3 1.88"}, "bader_charges_e": {"Sn1": 2.72, "F5": -0.68}}]}, "run_times": ["r²SCAN+rVV10 relaxation in our DFT code, with the learned potential PET-MAD choosing the steps, 14 runs (145 to 152 atoms): 55 to 193 s each on 16 vCPUs (AMD EPYC).", "r²SCAN+rVV10 single point in our DFT code, with a search for lower electronic states, 14 runs (145 to 152 atoms): 74 to 358 s each on 16 vCPUs (AMD EPYC, AMD EPYC 9755, Intel Xeon).", "search for low forms with the learned potential PET-MAD and D3(BJ), 5 runs (145 to 152 atoms): 1,938 to 8,498 s each on 16 vCPUs (AMD EPYC, Intel Xeon).", "search for low forms with the learned potential PET-MAD and D3(BJ) (150 atoms): 3,029 s on 32 vCPUs (AMD EPYC).", "rev-vdW-DF2 single point in our DFT code, with a search for lower electronic states, 4 runs (145 to 152 atoms): 54 to 85 s each on 16 vCPUs (AMD EPYC).", "RPBE single point in our DFT code, with a search for lower electronic states, 4 runs (145 to 152 atoms): 41 to 174 s each on 16 vCPUs (AMD EPYC, Intel Xeon).", "HSE06-D3(BJ) single point in our DFT code, with a search for lower electronic states, 2 runs (145 to 150 atoms): 19 to 20 s each on one H200.", "ωB97M-V single point in our DFT code, with a search for lower electronic states, 2 runs (145 to 150 atoms): 34 to 40 s each on one H200.", "HSE06-D3(BJ) single point in our DFT code, with a search for lower electronic states (152 atoms): 21 s on one H100.", "ωB97M-V single point in our DFT code, with a search for lower electronic states (152 atoms): 44 s on one H100.", "search for a molecule's low forms with the learned potential OrbMol-v2, 4 runs (2 to 7 atoms): 13 to 19 s each on 8 vCPUs (AMD EPYC, Intel Xeon).", "r²SCAN+rVV10 relaxation of a molecule in our DFT code, with the learned potential OrbMol-v2 choosing the steps, 4 runs (2 to 7 atoms): 12 to 30 s each on 16 vCPUs (AMD EPYC, Intel Xeon).", "r²SCAN+rVV10 single point of a molecule in our DFT code, with a search for lower electronic states, 4 runs (2 to 7 atoms): 32 to 81 s each on 8 vCPUs (AMD EPYC, AMD EPYC 9755, Intel Xeon).", "rev-vdW-DF2 single point of a molecule in our DFT code, with a search for lower electronic states, 4 runs (2 to 7 atoms): 18 to 50 s each on 8 vCPUs (AMD EPYC, AMD EPYC 9755, Intel Xeon).", "RPBE single point of a molecule in our DFT code, with a search for lower electronic states, 4 runs (2 to 7 atoms): 9 to 29 s each on 8 vCPUs (AMD EPYC, AMD EPYC 9755, Intel Xeon).", "HSE06-D3(BJ) single point of a molecule in our DFT code, with a search for lower electronic states, 2 runs (2 to 4 atoms): 19 to 54 s each on 8 vCPUs (AMD EPYC, Intel Xeon).", "ωB97M-V single point of a molecule in our DFT code, with a search for lower electronic states, 2 runs (2 to 4 atoms): 66 to 191 s each on 8 vCPUs (AMD EPYC, Intel Xeon).", "HSE06-D3(BJ) single point of a molecule in our DFT code, with a search for lower electronic states (7 atoms): 10 s on one H100.", "ωB97M-V single point of a molecule in our DFT code, with a search for lower electronic states (7 atoms): 16 s on one H100.", "HSE06-D3(BJ) single point of a molecule in our DFT code, with a search for lower electronic states (5 atoms): 10 s on one H200.", "ωB97M-V single point of a molecule in our DFT code, with a search for lower electronic states (5 atoms): 13 s on one H200.", "HSE06-D3(BJ) single point in our DFT code, with a search for lower electronic states (145 atoms): 587 s on 16 vCPUs (Intel Xeon 6975P-C).", "ωB97M-V single point in our DFT code, with a search for lower electronic states (145 atoms): 1,337 s on 16 vCPUs (AMD EPYC).", "r²SCAN+rVV10 single point of the bulk crystal in our DFT code, with a search for lower electronic states (5 atoms): 7 s on 16 vCPUs (AMD EPYC).", "rev-vdW-DF2 single point of the bulk crystal in our DFT code, with a search for lower electronic states (5 atoms): 5 s on 16 vCPUs (AMD EPYC).", "RPBE single point of the bulk crystal in our DFT code, with a search for lower electronic states (5 atoms): 6 s on 16 vCPUs (AMD EPYC).", "HSE06-D3(BJ) single point of the bulk crystal in our DFT code, with a search for lower electronic states (5 atoms): 16 s on one H200.", "ωB97M-V single point of the bulk crystal in our DFT code, with a search for lower electronic states (5 atoms): 18 s on one H100."]}